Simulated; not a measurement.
{"formula": "Rb4CuGe2O7", "space_group": "P-1", "property": "refractive index and optical absorption", "method": {"name": "r²SCAN by independent particles, moved to HSE06's gap, without excitons, local fields, phonons or spin–orbit coupling", "program": "dft", "known_error": "We have no test on magnets, and in our tests on 54 other crystals with direct gaps over 1.2 eV, it missed the refractive index measured below the gap by 3% on average."}, "notes": ["The onsets share the error of HSE06's gap. In our tests on nine magnetic oxides of copper, HSE06's gap was always wider than the measured one, by 1.4 eV on average.", "The remaining notes are on the crystal's structure and ground state.", "r²SCAN can choose the wrong magnetic order, or give one to a crystal that really has none."], "caution": "Some of these results are doubtful; see the notes after them.", "structure": {"cell": {"a": 6.344, "b": 7.263, "c": 7.294, "alpha": 115, "beta": 107.12, "gamma": 98.99}, "sites": [["Rb", "2i", 0.1884, 0.7773, 0.42], ["Rb", "2i", 0.4468, 0.7257, 0.954], ["Cu", "1a", 0, 0, 0], ["Ge", "2i", 0.271, 0.2697, 0.4234], ["O", "1h", 0.5, 0.5, 0.5], ["O", "2i", -0.0024, 0.7412, 0.7512], ["O", "2i", 0.287, 0.2615, 0.6585], ["O", "2i", 0.3019, 0.0454, 0.2177]], "relaxed_in": "r²SCAN", "starting_structure": "a calculated one from the Open Quantum Materials Database"}, "values": {"refractive_index_at_long_wavelengths": 1.6, "electronic_permittivity": 2.56, "refractive_index_at_589_nm": 1.62, "refractive_index_at_589_nm_by_polarisation": {"at 31° from b": 1.59, "at 23° from a": 1.6, "at 43° from c": 1.67}, "birefringence_at_long_wavelengths": 0.074, "birefringence_at_589_nm": 0.084, "abbe_number": 45, "onset_of_direct_absorption_at_1_per_μm_eV": 3.94, "onset_above_band_gap_eV": 0.02, "onset_of_direct_absorption_at_10_per_μm_eV": 5.4, "direct_absorption_at_589_nm_per_μm": 0, "efficiency_of_an_ideal_solar_cell_0.5_μm_thick_by_direct_absorption_percent": 0.0}, "ground_state": {"method": "r²SCAN", "program": "dft", "energy_above_hull_meV_per_atom": 21, "magnetic_order": "antiferromagnetic"}, "notes_on_the_results": {"notes": ["Every transition is moved up by 2.17 eV, which makes the least direct gap 3.94 eV, as in HSE06. The band gap in HSE06 is 3.92 eV, and without phonons nothing is absorbed between the two.", "The transition across r²SCAN's least direct gap is forbidden or nearly so: its Kane energy 2|p|²/m is under 0.01 eV. No transition at that point up to 3.0 eV higher has a mean Kane energy of 1 eV.", "Some polarisation reaches 1 per μm at 3.94 eV, but from 4.01 to 5.06 eV none does, and only at 5.36 eV do they all. The first polarisation lies at 56° from c and the last at 38° from a, 45° apart. In between, the strongest absorption falls back to 0.00 per μm, at 4.12 eV.", "Up to 11 eV, the mean ε₂, smoothed by 0.1 eV, has peaks of 1.3 at 5.7 eV and 1.9 at 8.7 eV.", "The shift exceeds the gap that it corrects, so the strength of the absorption near the edge is uncertain. Where that absorption is strong, the index is uncertain too, even at long wavelengths. In a magnet one shift for all transitions is crude, and those within an ion's own shell, which colour many such crystals, are missing.", "A weaker band lies below the main absorption, and the onset at 1 per μm may be either's.", "The remaining notes are on the crystal's structure and ground state.", "Without a U, the gap in r²SCAN of a compound with moments on an open d shell can be several times too narrow."]}, "run_times": {"this_property": ["HSE06 single point with band energies (28 atoms, 18 k-points, bands at 6 k-points, spin-polarised): 92 s on 32 vCPUs (Intel Xeon).", "r²SCAN single point with independent-particle optics (28 atoms, 90 k-points, 231 bands, k·p interpolation between the k-points, spin-polarised): 3.9 min on 16 vCPUs (Intel Xeon).", "r²SCAN single point with independent-particle optics (28 atoms, 90 k-points, 1 k-point for the optics, 45 empty bands, spin-polarised): 1.9 min on 16 vCPUs (Intel Xeon).", "Together these used 2.3 vCPU-hours."]}}